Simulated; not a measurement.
{"reaction": "HfCp(OtBu)3 → HfCp(OtBu)2 + OtBu", "what": "Loss of OtBu from tris(tert-butoxo)(cyclopentadienyl)hafnium as a radical, in the gas", "ligands": {"Cp": "cyclopentadienyl", "OtBu": "tert-butoxo"}, "about": "Each species is calculated as one uncharged molecule in vacuum, in its lowest form found, whatever its form in a real solid, liquid or vapour. Molecules are chosen to fill series, and some have never been made.", "series": ["Loss of OtBu from MCp(OtBu)3 as a radical, in the gas", "Loss of X from HfCpX3 as a radical, in the gas", "Loss of OtBu from Hf(OtBu)3Z as a radical, in the gas", "Loss of OtBu from Hf(OtBu)ₙCp₄₋ₙ as a radical, in the gas"], "method": {"program": "The DFT code, in Gaussian basis sets, with all electrons and scalar relativity (X2C).", "structures": "Shapes, conformers and spins were searched with the learned potential OrbMol-v2. The lowest few of each spin were then relaxed in PBE0-D3(BJ), which also gave the harmonic vibrations. That used x2c-TZVPPall on C and H, and the energies' basis on other atoms.", "energies": "Single points on those structures, each with a search for lower electronic states, in x2c-TZVPPall (quadruple zeta from K on) with added diffuse functions, and with no counterpoise correction. Open shells are unrestricted, and so is a singlet where that lowers it. Each species has the spin that is lowest in ωB97M-V, which is the main method. ωB97M(2) is a double hybrid. Its second-order term can fail badly for a partly filled d shell, above all in the first row.", "thermal_terms": "An ideal gas at 1 bar, of rigid rotors with PBE0-D3(BJ)'s unscaled harmonic vibrations. The entropy of modes under about 100 cm⁻¹ is damped by Grimme's formula. Only one conformer counts, so entropies and free energies of floppy molecules are rough. All the methods share these terms, and the spin–orbit shift.", "charges_and_bond_orders": "Intrinsic charges and spin populations come from the DFT code's own form of intrinsic atomic orbitals, and bond orders are Wiberg–Mayer indices in similar orbitals.", "spin_orbit_coupling": "Its shift is that of self-consistent two-component PBE0, in a triple-zeta basis with spin–orbit core potentials on heavy atoms. A light degenerate radical has its first-order lowering instead, and a free F, Cl or Br atom has its hydride's shift plus that lowering (an atom's from the DFT code's built-in PBE atom)."}, "check_against_measurements": "This reaction counts as unchecked, as the check had too few cases like it. On 30 measured transition metals' bond enthalpies (nearly all to F, Cl or methyl, and none of them to Zr or Hf), ωB97M-V is off by a mean of 18 kJ/mol (4.8%), and passes the marks that were set beforehand.", "check_of_the_search": "Of 139 random reactions that were searched again, with 2.5 times the effort and other random starts, 0 of 263 species and 2 of 32 saddles came out over 4 kJ/mol lower. The largest fall in a barrier was 41 kJ/mol (13%). The reaction enthalpies moved by a mean of 0.1 kJ/mol (0.04%). That leaves out 1 whose repeat hadn't ended.", "products_less_reactants": {"enthalpy_at_298_K_kJ_per_mol": {"ωB97M-V": 478.3, "PBE0-D3(BJ)": 456.5, "r²SCAN-D4": 452.5, "ωB97M(2)": 481.0}, "agreement": "The 4 values agree on its sign. They span 28 kJ/mol, or 6% of ωB97M-V's.", "its_parts_kJ_per_mol": {"ωB97M-V electronic energy": 487.6, "spin–orbit shift": -0.8, "PBE0-D3(BJ) zero-point energy": -8.5, "heating to 298 K": 0.0}, "PBE0-D3(BJ)_entropy_at_298_K_J_per_mol_K": 198, "ωB97M-V_Gibbs_energy_at_1_bar_kJ_per_mol": {"298 K": 419, "500 K": 377, "700 K": 334}, "D3(BJ)_dispersion's_part_of_PBE0's_value_kJ_per_mol": 26.8}, "the_broken_bond_in_PBE0-D3(BJ)": {"ligand": "OtBu", "distances_Å": {"Hf–O": 1.92}, "bond_order": 1.0, "relaxed_force_constant_N_per_m": 359, "ligand's_intrinsic_charge_e": -0.35, "ligand's_Bader_charge_e": -0.66, "electronic_energy_to_part_the_unrelaxed_fragments_kJ_per_mol": 504, "their_relaxation_afterwards_kJ_per_mol": {"the rest": -33, "the ligand": -5}}, "ceilings_on_the_rate": {"method": "A rough ceiling, as no path was searched: the equilibrium constant, times the rate at which the two products would rejoin if every collision of hard spheres 5 Å across did so, and at most kT/h. A barrier to rejoining, a change of spin or the need to line up makes the real rate lower, perhaps by powers of ten. It's the forward rate alone, in the high-pressure limit, so a small molecule at a reactor's pressure can be far slower, and a surface far faster. The rates aren't checked against measurements, and an error of 10 kJ/mol changes one 8-fold at 300 °C. The methods share their entropies, whose error can be tenfold too, and isn't in the spread.", "200 °C": {"log10_of_the_rate_per_s": {"ωB97M-V": -32.5, "PBE0-D3(BJ)": -30.1, "r²SCAN-D4": -29.7, "ωB97M(2)": -32.8}, "spread_across_methods_in_powers_of_ten": 3.1, "in_ωB97M-V": {"set_by": "the products' parting", "ΔH_kJ_per_mol": 477, "log10_of_the_prefactor_of_exp(−ΔH/RT)_per_s": 20.1}}, "300 °C": {"log10_of_the_rate_per_s": {"ωB97M-V": -23.3, "PBE0-D3(BJ)": -21.3, "r²SCAN-D4": -20.9, "ωB97M(2)": -23.5}, "spread_across_methods_in_powers_of_ten": 2.6, "in_ωB97M-V": {"set_by": "the products' parting", "ΔH_kJ_per_mol": 475, "log10_of_the_prefactor_of_exp(−ΔH/RT)_per_s": 20.1}}, "400 °C": {"log10_of_the_rate_per_s": {"ωB97M-V": -16.8, "PBE0-D3(BJ)": -15.1, "r²SCAN-D4": -14.8, "ωB97M(2)": -17.0}, "spread_across_methods_in_powers_of_ten": 2.2, "in_ωB97M-V": {"set_by": "the products' parting", "ΔH_kJ_per_mol": 474, "log10_of_the_prefactor_of_exp(−ΔH/RT)_per_s": 20.0}}}, "species": [{"species": "HfCp(OtBu)3", "name": "tris(tert-butoxo)(cyclopentadienyl)hafnium", "formula": "C17H32HfO3", "spin": "singlet", "starts_relaxed": {"by the learned potential": 56, "by DFT, until clearly higher": 2}, "in_PBE0-D3(BJ)": {"bonds_to_the_centre": [{"ligand": "Cp", "count": 1, "binds": "by 5 of its 5 possible donor atoms", "distances_Å": {"Hf–C": [2.533, 2.533, 2.534, 2.537, 2.542]}, "sum_of_those_bonds'_orders": 1.0, "ligand's_intrinsic_charge_e": -0.41}, {"ligand": "OtBu", "count": 3, "distances_Å": {"Hf–O": 1.919}, "bond_order": 1.0, "relaxed_force_constant_N_per_m": 370, "ligand's_intrinsic_charge_e": -0.35}], "angles_degrees": {"Cp–Hf–O": [114, 115], "O–Hf–O": [104]}, "centre's_charge_e": {"intrinsic": 1.46, "Bader": 2.57}, "dipole_moment_D": 0.4, "highest_filled_level_eV": -6.72, "orbital_gap_eV": 6.42, "zero_point_energy_kJ_per_mol": 1207.8, "entropy_at_298_K_J_per_mol_K": 759, "strongest_harmonic_infrared_bands_[cm⁻¹,km/mol]": [[813, 194], [1073, 793], [1232, 850], [1268, 230], [3133, 396]], "atoms_Å": "Hf 0.000 0.000 0.000; C -1.219 -1.880 1.181; C -1.118 -2.271 -0.167; C -1.901 -1.385 -0.940; C -2.500 -0.458 -0.061; C -2.073 -0.755 1.247; H -0.715 -2.342 2.016; H -0.523 -3.086 -0.548; H -2.016 -1.409 -2.014; H -3.147 0.357 -0.346; H -2.342 -0.215 2.142; C 1.281 -1.692 -3.278; C 2.175 -1.307 -2.106; C 3.227 -0.300 -2.553; C 2.841 -2.544 -1.516; O 1.393 -0.707 -1.115; H 1.859 -2.151 -4.083; H 0.781 -0.805 -3.674; H 0.517 -2.403 -2.956; H 3.847 -0.007 -1.704; H 2.743 0.595 -2.948; H 3.871 -0.719 -3.329; H 3.453 -2.264 -0.657; H 3.478 -3.039 -2.252; H 2.084 -3.256 -1.181; C -1.677 2.460 -2.657; C -0.923 2.852 -1.392; C 0.255 3.753 -1.736; C -1.855 3.549 -0.408; O -0.423 1.693 -0.790; H -2.509 1.797 -2.413; H -2.076 3.340 -3.167; H -1.009 1.935 -3.343; H 0.807 4.008 -0.829; H -0.079 4.677 -2.212; H 0.935 3.237 -2.415; H -1.315 3.793 0.508; H -2.257 4.471 -0.831; H -2.690 2.896 -0.150; C 0.497 2.258 3.134; C 1.213 0.930 2.915; C 2.722 1.125 2.977; C 0.767 -0.092 3.953; O 0.888 0.454 1.641; H -0.584 2.118 3.071; H 0.735 2.680 4.112; H 0.794 2.973 2.364; H 3.229 0.178 2.788; H 3.032 1.497 3.956; H 3.038 1.840 2.216; H -0.313 -0.242 3.898; H 1.259 -1.049 3.771; H 1.017 0.239 4.963"}}, {"species": "HfCp(OtBu)2", "name": "bis(tert-butoxo)(cyclopentadienyl)hafnium", "formula": "C13H23HfO2", "spin": "doublet", "⟨S²⟩_in_ωB97M-V": 0.752, "starts_relaxed": {"by the learned potential": 40, "by DFT, until clearly higher": 2}, "in_PBE0-D3(BJ)": {"bonds_to_the_centre": [{"ligand": "Cp", "count": 1, "binds": "by 5 of its 5 possible donor atoms", "distances_Å": {"Hf–C": [2.478, 2.482, 2.485, 2.531, 2.532]}, "sum_of_those_bonds'_orders": 1.15, "ligand's_intrinsic_charge_e": -0.42}, {"ligand": "OtBu", "count": 2, "distances_Å": {"Hf–O": 1.907}, "bond_order": 1.06, "relaxed_force_constant_N_per_m": 408, "ligand's_intrinsic_charge_e": -0.32}], "angles_degrees": {"Cp–Hf–O": [122, 125], "O–Hf–O": [113]}, "centre's_charge_e": {"intrinsic": 1.08, "Bader": 1.99}, "centre's_intrinsic_spin_population": 0.99, "dipole_moment_D": 0.25, "highest_filled_level_eV": -4.07, "orbital_gap_eV": 3.1, "zero_point_energy_kJ_per_mol": 878.1, "entropy_at_298_K_J_per_mol_K": 635, "strongest_harmonic_infrared_bands_[cm⁻¹,km/mol]": [[1074, 432], [1091, 115], [1231, 462], [1253, 191], [3134, 235]], "atoms_Å": "Hf 0.000 0.000 0.000; C 0.358 -2.237 -1.021; C 1.654 -1.670 -0.942; C 1.698 -0.555 -1.792; C 0.428 -0.413 -2.405; C -0.385 -1.480 -1.954; H 0.021 -3.120 -0.501; H 2.455 -2.014 -0.306; H 2.539 0.108 -1.926; H 0.157 0.332 -3.136; H -1.414 -1.652 -2.234; C -3.462 1.976 0.820; C -3.209 0.486 0.639; C -3.596 -0.278 1.898; C -3.977 -0.045 -0.564; O -1.838 0.297 0.413; H -3.156 2.521 -0.075; H -4.519 2.175 1.004; H -2.884 2.354 1.666; H -3.021 0.089 2.750; H -4.659 -0.157 2.117; H -3.385 -1.341 1.773; H -3.667 0.482 -1.469; H -5.053 0.091 -0.436; H -3.777 -1.109 -0.698; C 1.706 1.713 3.347; C 2.201 1.544 1.917; C 2.518 2.899 1.299; C 3.426 0.640 1.879; O 1.179 0.947 1.166; H 0.811 2.338 3.362; H 2.468 2.182 3.974; H 1.454 0.741 3.774; H 3.308 3.409 1.855; H 1.628 3.530 1.300; H 2.848 2.772 0.266; H 3.762 0.505 0.849; H 3.182 -0.339 2.294; H 4.248 1.067 2.457"}}, {"species": "OtBu", "name": "tert-butoxyl radical", "formula": "C4H9O", "smiles": "CC(C)(C)[O]", "spin": "doublet", "⟨S²⟩_in_ωB97M-V": 0.754}], "run_times": ["search over shapes, conformers and spins, with the learned potential OrbMol-v2, 3 runs (14 to 53 atoms): 17 to 718 s each on 4 vCPUs (AMD EPYC, Intel Xeon).", "PBE0-D3(BJ) relaxations and vibrations, in the DFT code (53 atoms): 906 s on 32 vCPUs (AMD EPYC).", "single points in four functionals, with PBE0's charges and bond orders, in the DFT code (53 atoms): 309 s on 32 vCPUs (AMD EPYC).", "PBE0-D3(BJ) relaxations and vibrations, in the DFT code (39 atoms): 4,073 s on 16 vCPUs (AMD EPYC).", "single points in four functionals, with PBE0's charges and bond orders, in the DFT code (39 atoms): 584 s on 16 vCPUs (AMD EPYC).", "PBE0-D3(BJ) relaxations and vibrations, in the DFT code (14 atoms): 50 s on 4 vCPUs (AMD EPYC).", "single points in four functionals, with PBE0's charges and bond orders, in the DFT code (14 atoms): 85 s on 4 vCPUs (AMD EPYC).", "PBE0 single points without and with spin–orbit coupling, in the DFT code, 2 runs (39 to 53 atoms): 68 to 281 s each on 16 vCPUs (AMD EPYC).", "PBE0 single points without and with spin–orbit coupling, in the DFT code (14 atoms): 50 s on 4 vCPUs (AMD EPYC).", "PBE0-D3(BJ) single points of the two unrelaxed fragments, in the DFT code (39 atoms): 38 s on 16 vCPUs (AMD EPYC)."]}